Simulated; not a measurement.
{"material": "amorphous SiO₂/largely crystalline HfO₂ with an oxide layer of 50% In and 50% Na", "family": "dipole layers between amorphous silica and largely crystalline hafnia", "design": {"dopant": "Na", "codopant": "In", "share": 50}, "added_cations_1e14_per_cm2": {"In": 3.63, "Na": 3.63}, "method": "Learned potentials made this structure. NEP89 quenched the two films, and PET-MAD relaxed them, and then, with every mass set to 25 u, melted the middle of the stack at 5000 K, held it at 3200 K for 4.5 ps, cooled it to 1400 K in 9 ps and then to 100 K, and relaxed it. r²SCAN at 500 eV (PAW, Γ point, dipole correction) then relaxed it for up to 12 steps, towards 0.12 eV/Å. Atoms tagged 0 stayed where the potentials put them, and those tagged 2 moved as one body. The undoped stacks' and crystalline oxides' values were calculated beforehand in the DFT code, with the same PAW files. A threshold shift is the vacuum step of a blank, which is the same stack with a layer of HfO₂, less this stack's.", "check_against_measurements": "This method missed its check: for six elements, differences between mean shifts were 0.32 V off, where 0.25 was allowed and predicting no change gives 0.44. That supports a large change's direction, and not its size. The other quantities are unchecked. No measured shift was compared for In. No measured shift was compared for Na.", "limits": "There is no silicon channel, gate metal or fixed charge, and the layer was put at the interface by hand. The potentials have no explicit long-range electrostatics. PET-MAD's energies favour large dipoles more than r²SCAN's do, so it probably exaggerates differences between layers. The slab's free faces can set its gap. The melt's height is fixed by an assumed volume for each oxide, which the added thickness mostly repeats.", "note": "This is one small glass. Its step scatters from glass to glass by 0.6 to 1.2 V, depending on the layer, so only the mean of many is a prediction. A state's shares are as the DFT code divides it among the atoms, and another division would give other shares.", "zero_of_the_shifts": "The blank only adds HfO₂ to HfO₂, which should shift nothing, yet its vacuum step lies 0.26 ± 0.05 V from that of the stack with no layer, for an unknown cause. So the zero of these shifts is unsure by about that much, and those from the blank were mostly more negative than the measured ones.", "threshold_shift_of_all_cells_V": {"mean": -0.918, "standard_error": 0.085, "cells": 128, "mean_from_the_stack_with_no_layer": -0.653}, "r2SCAN": {"vacuum_step_hafnia_less_silica_eV": -2.141, "slab_gap_eV": 2.775, "highest_filled_state_shares": {"Si": 0.04, "O": 0.93, "Hf": 0.0, "Na": 0.02, "In": 0.01}, "lowest_empty_state_shares": {"Si": 0.0, "O": 0.5, "Hf": 0.13, "Na": 0.01, "In": 0.35}, "threshold_shift_V": 0.525, "largest_force_left_eV_per_angstrom": 0.07, "dopants": {"In": {"effective_coordination_number": 4.5, "oxygen_bond_angstrom": 2.099, "share_of_its_oxygens_on_Si": 0.47, "share_of_its_oxygens_on_Hf": 0.53}, "Na": {"effective_coordination_number": 4.11, "oxygen_bond_angstrom": 2.362, "share_of_its_oxygens_on_Si": 0.64, "share_of_its_oxygens_on_Hf": 0.43}}, "Si_O_Si_bridges": 42, "oxygens_on_one_Si": 12, "O_O_bonds": 0}, "structure_from_the_learned_potentials": {"cell_angstrom": [10.5, 10.5, 29.0], "elements": "Si O Si O O O O O O Si O O O O Si Si O Si O Si O O O O Si O Si Si O O Si O O Si Si Si O O O Si O Si O O O Si Si Si Si O O O O O O O O O O O Si Si O O Si O O Si O O O O Hf O O O O O O O O O O O Hf Hf Hf O Hf O O O O O Hf Hf O O Hf O Hf O O O Hf O O O O Hf Hf O O Hf O O O O Hf Hf O O Hf Hf O O Hf O O Hf O O O Hf Hf O O O Hf O Hf O Hf O Na O In O O Na In O Na Na In O O In O O", "tags": "1110101011001010111000011000011000001001101011011110011011100010000111001111212221121112122211122121222212112221222121112112111221111221122122221111111111111111", "positions_angstrom": [[8.955, 0.541, 11.29], [10.167, 1.029, 10.336], [5.452, 9.462, 11.846], [9.895, 1.526, 6.399], [5.833, 2.726, 12.728], [2.95, 8.216, 5.677], [6.801, 9.313, 12.653], [3.954, 6.67, 9.102], [7.581, 2.439, 14.639], [0.294, 0.192, 13.469], [7.539, 0.433, 5.63], [5.524, 9.154, 5.602], [1.053, 6.994, 12.103], [8.316, 4.594, 8.042], [2.39, 7.786, 16.186], [4.426, 3.384, 8.925], [3.282, 2.232, 12.74], [7.222, 4.475, 9.198], [1.704, 2.464, 10.786], [0.412, 2.685, 6.942], [1.203, 8.597, 7.588], [1.874, 0.763, 8.566], [1.94, 2.366, 6.526], [7.252, 5.679, 10.354], [8.317, 4.747, 11.235], [10.326, 4.081, 6.377], [7.068, 9.426, 6.072], [8.041, 10.284, 8.672], [0.317, 2.795, 8.571], [5.326, 8.685, 10.378], [1.737, 2.771, 12.403], [9.375, 7.399, 7.622], [2.1, 6.208, 7.171], [9.219, 7.242, 6.005], [4.06, 9.236, 6.331], [2.875, 1.327, 7.376], [1.428, 4.25, 12.869], [3.12, 4.274, 8.596], [8.546, 5.795, 5.68], [7.408, 2.732, 13.063], [9.727, 10.074, 12.355], [1.636, 7.568, 6.398], [7.9, 10.283, 10.28], [5.764, 4.244, 8.571], [8.001, 3.454, 10.249], [4.648, 2.08, 11.829], [8.265, 1.59, 6.508], [4.076, 8.301, 9.394], [0.405, 6.565, 10.684], [4.545, 2.955, 10.475], [8.224, 1.655, 12.181], [0.289, 7.352, 5.472], [3.415, 0.221, 6.332], [9.706, 5.561, 11.17], [2.725, 8.735, 10.152], [9.588, 9.929, 8.336], [8.032, 4.235, 12.742], [4.974, 0.539, 11.535], [1.653, 9.871, 13.395], [7.849, 1.303, 8.086], [10.303, 8.498, 8.386], [2.657, 5.803, 8.646], [1.423, 5.841, 9.69], [7.112, 9.356, 7.704], [8.732, 4.411, 6.499], [4.313, 8.902, 7.883], [8.168, 8.371, 5.471], [0.923, 1.706, 9.59], [0.659, 1.775, 13.172], [10.337, 7.909, 9.923], [4.19, 2.051, 8.022], [7.878, 3.098, 6.006], [4.339, 10.144, 17.679], [7.65, 10.153, 16.223], [2.941, 9.032, 18.804], [3.731, 8.708, 16.292], [0.773, 4.254, 23.528], [8.664, 2.656, 17.439], [4.274, 4.255, 23.528], [0.774, 9.504, 23.529], [9.526, 1.845, 21.519], [4.271, 0.735, 19.764], [6.187, 0.66, 18.06], [7.774, 9.502, 23.528], [7.763, 9.726, 18.29], [6.743, 1.467, 16.202], [6.168, 7.144, 19.404], [4.275, 9.503, 23.529], [2.364, 7.27, 19.453], [6.025, 9.82, 21.709], [6.023, 1.847, 21.519], [9.525, 9.82, 21.708], [7.836, 8.329, 19.785], [5.788, 8.716, 18.251], [0.913, 4.78, 17.65], [2.523, 8.353, 23.099], [4.271, 7.063, 23.466], [0.83, 5.891, 19.747], [9.525, 3.103, 23.101], [0.59, 3.119, 18.903], [4.275, 5.688, 21.998], [7.776, 4.254, 23.529], [7.777, 7.062, 23.469], [4.276, 1.813, 23.476], [9.461, 7.1, 19.287], [2.524, 4.572, 21.71], [4.225, 6.272, 19.721], [10.111, 0.158, 14.92], [9.525, 4.567, 21.706], [6.025, 3.103, 23.102], [9.525, 8.352, 23.1], [7.808, 0.631, 19.891], [0.774, 7.061, 23.473], [4.276, 0.441, 22.003], [2.519, 7.099, 21.515], [6.183, 5.785, 17.841], [0.775, 1.812, 23.475], [8.965, 8.158, 17.578], [7.77, 4.377, 18.16], [1.061, 9.976, 18.289], [2.526, 1.85, 21.521], [6.073, 3.167, 17.54], [9.466, 1.898, 19.275], [2.524, 3.105, 23.103], [0.897, 0.801, 19.894], [2.544, 0.874, 17.765], [2.557, 2.204, 19.324], [6.026, 4.571, 21.711], [6.025, 7.096, 21.517], [5.972, 2.053, 19.494], [7.772, 5.829, 19.839], [2.71, 3.785, 17.835], [7.751, 3.196, 19.745], [7.776, 0.438, 22.002], [0.774, 5.69, 21.999], [9.665, 0.217, 18.1], [0.57, 8.404, 19.462], [7.774, 1.812, 23.471], [0.776, 0.44, 22.002], [9.465, 5.487, 17.935], [7.777, 5.687, 21.999], [9.528, 7.096, 21.517], [6.024, 8.353, 23.099], [2.526, 9.824, 21.712], [3.426, 0.367, 14.28], [2.274, 7.032, 14.795], [0.708, 5.836, 14.069], [4.967, 0.67, 15.891], [4.358, 3.273, 19.704], [9.928, 2.494, 15.36], [9.573, 8.775, 15.636], [0.55, 4.55, 15.796], [5.738, 8.914, 14.727], [8.571, 8.023, 12.415], [2.466, 8.474, 12.176], [1.12, 8.793, 16.568], [4.303, 8.908, 12.891], [4.493, 4.65, 18.094], [9.632, 7.225, 14.334], [2.262, 6.586, 17.449]]}, "structure_after_r2SCAN": {"cell_angstrom": [10.5, 10.5, 29.0], "elements": "Si O Si O O O O O O Si O O O O Si Si O Si O Si O O O O Si O Si Si O O Si O O Si Si Si O O O Si O Si O O O Si Si Si Si O O O O O O O O O O O Si Si O O Si O O Si O O O O Hf O O O O O O O O O O O Hf Hf Hf O Hf O O O O O Hf Hf O O Hf O Hf O O O Hf O O O O Hf Hf O O Hf O O O O Hf Hf O O Hf Hf O O Hf O O Hf O O O Hf Hf O O O Hf O Hf O Hf O Na O In O O Na In O Na Na In O O In O O", "tags": "1110101011001010111000011000011000001001101011011110011011100010000111001111212221121112122211122121222212112221222121112112111221111221122122221111111111111111", "positions_angstrom": [[9.01, 0.503, 11.273], [10.211, 1.011, 10.333], [5.564, 9.405, 11.797], [9.895, 1.526, 6.399], [5.909, 2.703, 12.712], [2.95, 8.216, 5.677], [6.931, 9.241, 12.575], [3.954, 6.67, 9.102], [7.735, 2.389, 14.567], [0.441, 0.139, 13.376], [7.539, 0.433, 5.63], [5.524, 9.154, 5.602], [1.089, 6.957, 12.058], [8.316, 4.594, 8.042], [2.628, 7.59, 15.954], [4.426, 3.384, 8.925], [3.37, 2.176, 12.706], [7.22, 4.482, 9.187], [1.795, 2.42, 10.725], [0.412, 2.685, 6.942], [1.203, 8.597, 7.588], [1.874, 0.763, 8.566], [1.94, 2.366, 6.526], [7.251, 5.688, 10.345], [8.325, 4.759, 11.207], [10.326, 4.081, 6.377], [7.068, 9.426, 6.072], [8.041, 10.284, 8.672], [0.317, 2.795, 8.571], [5.398, 8.662, 10.324], [1.841, 2.714, 12.328], [9.375, 7.399, 7.622], [2.1, 6.208, 7.171], [9.219, 7.242, 6.005], [4.06, 9.236, 6.331], [2.875, 1.327, 7.376], [1.538, 4.207, 12.735], [3.12, 4.274, 8.596], [8.546, 5.795, 5.68], [7.489, 2.72, 13.011], [9.799, 10.04, 12.331], [1.636, 7.568, 6.398], [7.928, 10.27, 10.28], [5.764, 4.244, 8.571], [8.0, 3.462, 10.239], [4.737, 2.038, 11.803], [8.265, 1.59, 6.508], [4.103, 8.296, 9.387], [0.415, 6.564, 10.65], [4.606, 2.927, 10.464], [8.301, 1.646, 12.138], [0.289, 7.352, 5.472], [3.415, 0.221, 6.332], [9.707, 5.58, 11.152], [2.785, 8.726, 10.198], [9.588, 9.929, 8.336], [8.074, 4.24, 12.719], [5.083, 0.494, 11.548], [1.8, 9.835, 13.263], [7.849, 1.303, 8.086], [10.303, 8.498, 8.386], [2.657, 5.803, 8.646], [1.409, 5.82, 9.662], [7.112, 9.356, 7.704], [8.732, 4.411, 6.499], [4.313, 8.902, 7.883], [8.168, 8.371, 5.471], [0.941, 1.699, 9.567], [0.755, 1.732, 13.096], [10.341, 7.916, 9.924], [4.19, 2.051, 8.022], [7.878, 3.098, 6.006], [4.624, 9.887, 17.483], [7.907, 9.876, 16.026], [3.234, 8.781, 18.599], [3.989, 8.467, 16.09], [1.087, 4.004, 23.293], [9.012, 2.431, 17.244], [4.588, 4.005, 23.293], [1.088, 9.254, 23.294], [9.84, 1.595, 21.284], [4.58, 0.477, 19.536], [6.485, 0.405, 17.854], [8.088, 9.253, 23.293], [8.046, 9.468, 18.108], [6.989, 1.199, 16.0], [6.474, 6.88, 19.169], [4.589, 9.253, 23.293], [2.676, 7.011, 19.216], [6.339, 9.571, 21.474], [6.337, 1.598, 21.284], [9.839, 9.57, 21.473], [8.125, 8.076, 19.588], [6.08, 8.457, 18.038], [1.225, 4.543, 17.446], [2.837, 8.103, 22.864], [4.585, 6.813, 23.231], [1.157, 5.634, 19.513], [9.839, 2.854, 22.866], [0.914, 2.875, 18.703], [4.589, 5.438, 21.763], [8.09, 4.004, 23.294], [8.091, 6.812, 23.234], [4.59, 1.564, 23.241], [9.768, 6.858, 19.066], [2.838, 4.322, 21.475], [4.534, 6.003, 19.484], [10.329, 0.082, 14.859], [9.839, 4.318, 21.471], [6.339, 2.853, 22.867], [9.839, 8.102, 22.865], [8.107, 0.392, 19.669], [1.088, 6.812, 23.238], [4.59, 0.191, 21.768], [2.833, 6.849, 21.28], [6.5, 5.528, 17.604], [1.089, 1.563, 23.239], [9.26, 7.915, 17.392], [8.088, 4.137, 17.931], [1.349, 9.726, 18.083], [2.84, 1.601, 21.286], [6.386, 2.9, 17.327], [9.774, 1.659, 19.043], [2.838, 2.855, 22.868], [1.209, 0.56, 19.669], [2.839, 0.616, 17.544], [2.854, 1.955, 19.085], [6.34, 4.321, 21.476], [6.339, 6.846, 21.282], [6.286, 1.813, 19.27], [8.075, 5.578, 19.609], [3.017, 3.528, 17.581], [8.058, 2.958, 19.524], [8.09, 0.188, 21.766], [1.088, 5.44, 21.764], [9.95, -0.04, 17.905], [0.886, 8.143, 19.249], [8.088, 1.562, 23.236], [1.09, 0.19, 21.767], [9.779, 5.244, 17.744], [8.091, 5.437, 21.764], [9.842, 6.846, 21.282], [6.338, 8.103, 22.864], [2.84, 9.574, 21.476], [3.634, 0.239, 14.136], [2.448, 6.93, 14.514], [0.794, 5.732, 13.93], [5.23, 0.418, 15.695], [4.66, 3.019, 19.466], [10.13, 2.416, 15.15], [9.768, 8.673, 15.463], [0.796, 4.384, 15.604], [5.955, 8.642, 14.594], [8.699, 7.965, 12.289], [2.612, 8.303, 12.214], [1.37, 8.593, 16.352], [4.452, 8.806, 12.855], [4.812, 4.375, 17.838], [9.719, 7.077, 14.23], [2.519, 6.37, 17.188]]}, "run_times": ["melt and quench of 2 cells with the learned potential PET-MAD, 64 runs (160 atoms): 1,886 to 6,805 s each on 4 vCPUs (AMD EPYC, Intel Xeon).", "r²SCAN relaxation, 128 runs (160 atoms): 115 to 591 s each on 16 vCPUs (AMD EPYC, Intel Xeon).", "HSE06 single point, 4 runs (160 atoms): 429 to 851 s each on 16 vCPUs (AMD EPYC, Intel Xeon)."]}